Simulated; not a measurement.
{"material": "amorphous Zr₅₄Al₄₆ oxynitride with 31% N", "family": "amorphous high-κ oxides", "design": {"base": "Zr", "second": "Al", "second_percent": 46, "third": null, "third_percent": 0, "fourth": null, "fourth_percent": 0, "nitrogen": 31}, "nominal_atomic_percent": {"Al": 18.16, "N": 18.76, "O": 41.75, "Zr": 21.32}, "method": "One cell of this glass, which learned potentials quenched from the melt and DFT then relaxed. One cell's values scatter about the glass's. Springs kept the hot anions from pairing. So fast a quench leaves more disorder than a real glass has, and the composition may really crystallise or unmix. VASP then calculated the cells in r²SCAN+rVV10 at one k-point, without spin. A cell counts as relaxed if no force is over 0.15 eV/Å. A learned potential proposes how the ions follow a strain or a field, and directions in which it slides are pinned. That can leave one cell's modulus a fifth too high. The moduli are Voigt's averages, an upper bound. Neighbours are counted within 1.32 times the cation's usual distance to its three nearest anions, and their means are over the cations. The mean bond length averages each kind of bond's median. The formation energy is from the elements' crystals and molecules, whose runs had their own cutoff and k-meshes, with no correction. The electrons' responses are plain r²SCAN's. The spectrum is of independent electrons on a finer mesh, with the empty bands raised by HSE06's shift. Tauc's line is fitted where α is 30,000 to 200,000 per cm, and no gap is given where it ends well below the cells' lowest transitions. The index is at 633 nm, from ε∞ in a finite field, with that spectrum's dispersion.", "check_against_measurements": {"summary": "Against measurements on dense films and bulk glasses of oxides and oxynitrides, this method's mean error, and its root-mean-square error in a change, were: density 1% low and 5% (45 cases); Young's modulus 18% low and 21% (29 cases); index 1% high and 3% (34 cases); dielectric constant κ 3% low and 37% (76 cases); Tauc gap 13% low and 23% (31 cases, and 1 with no value). Over amorphous materials of all sorts, they were 1% high and 2% for 50 bond lengths, and 1% high and 13% for 53 coordination numbers. No formation energy or thermal conductivity was compared.", "properties": {"density": {"bar": "met", "least_change_taken_as_resolved": "12%"}, "Young's modulus": {"bar": "missed, with an error in a change of 21% (23% among films), against a bar of 11% and 64% for predicting no change", "least_change_taken_as_resolved": "26%"}, "refractive index": {"bar": "missed, with an error in a change of 4.1% among films, against a bar of 3.5% and 19% for predicting no change", "least_change_taken_as_resolved": "7%"}, "dielectric constant κ": {"bar": "missed, with an error in a change of 37% (45% among films), against a bar of 15% and 90% for predicting no change", "least_change_taken_as_resolved": "57%"}, "Tauc gap": {"bar": "missed, with an error in a change of 23%, against a bar of 9% and 39% for predicting no change", "least_change_taken_as_resolved": "26%"}, "mean bond length": {"bar": "missed, with an error in a change of 2.7% among films, against a bar of 2% and 22% for predicting no change", "least_change_taken_as_resolved": "4%"}, "mean coordination number": {"bar": "missed, with an error in a change of 13% (15% among films), against a bar of 10% and 69% for predicting no change", "least_change_taken_as_resolved": "17%"}}}, "known_limit": "In the comparison with measurements, five of nine films with much La or Zr had a calculated κ of 1.6 to 1.8 times the measured one, though two of LaLuO₃ had a third too little. So a rise in κ that comes from adding either may not be real.", "atoms_in_the_cell": {"Al": 17, "N": 19, "O": 41, "Zr": 22}, "density_g_per_cm3": 4.759, "youngs_modulus_gpa": 160.508, "mean_coordination": 5.385, "mean_bond_length_angstrom": 2.055, "formation_energy_ev_per_atom": -2.805, "static_dielectric_constant": 21.169, "refractive_index": 2.247, "tauc_gap_ev": 3.775, "bulk_modulus_gpa": 142.906, "shear_modulus_gpa": 61.132, "electronic_dielectric_constant": 4.801, "hse06_gap_between_levels_at_gamma_ev": 3.668, "failures": [], "structure_from_the_learned_potential": {"cubic_cell_side_angstrom": 10.582, "positions_angstrom": {"Al": [[1.352, 6.816, 5.293], [4.625, 10.29, 3.155], [7.688, 10.09, 2.136], [9.733, 7.803, 3.582], [4.089, 2.955, 5.559], [8.83, 1.425, 4.924], [6.5, 2.125, 3.266], [10.334, 1.602, 2.377], [5.629, 0.174, 6.054], [3.224, 4.605, 10.56], [7.069, 8.077, 0.026], [8.566, 5.597, 9.719], [2.907, 7.938, 7.239], [1.88, 4.773, 7.558], [2.441, 1.535, 3.042], [2.115, 9.318, 9.421], [7.265, 7.005, 2.907]], "N": [[6.284, 7.104, 1.347], [1.838, 4.922, 9.383], [4.009, 8.661, 2.492], [2.295, 3.471, 1.238], [0.579, 4.442, 3.855], [6.971, 2.179, 9.091], [1.291, 0.911, 1.587], [3.875, 5.696, 1.293], [0.29, 9.1, 9.599], [9.747, 2.079, 9.917], [2.753, 2.912, 4.228], [8.663, 0.023, 8.562], [7.303, 4.575, 10.528], [0.003, 1.334, 4.151], [9.534, 9.654, 5.907], [7.587, 9.813, 0.322], [8.036, 7.313, 9.261], [6.31, 9.608, 7.319], [8.113, 8.73, 3.308]], "O": [[4.389, 5.428, 4.273], [8.175, 2.534, 3.669], [2.698, 7.648, 9.049], [1.946, 1.973, 9.411], [5.132, 3.894, 6.716], [5.212, 5.971, 9.137], [6.331, 7.136, 4.519], [4.515, 7.582, 6.559], [8.94, 0.726, 1.772], [6.943, 5.11, 3.056], [10.468, 6.915, 7.98], [10.119, 5.414, 10.575], [2.016, 8.459, 5.715], [0.422, 8.946, 3.278], [9.769, 3.232, 1.651], [2.319, 6.682, 3.833], [8.343, 4.801, 5.136], [10.207, 6.908, 5.075], [4.372, 1.33, 6.305], [0.326, 4.51, 6.718], [2.606, 10.493, 3.837], [2.298, 6.234, 6.693], [6.821, 5.585, 7.082], [2.625, 3.281, 6.858], [1.844, 7.629, 0.928], [4.007, 1.148, 2.194], [5.15, 9.636, 4.758], [4.519, 3.511, 10.074], [6.315, 0.385, 2.827], [4.464, 0.907, 9.232], [9.409, 2.402, 6.245], [9.062, 6.451, 2.637], [8.729, 4.419, 8.325], [3.012, 9.929, 0.205], [8.059, 7.601, 6.649], [5.571, 2.987, 4.455], [2.719, 9.791, 7.837], [7.252, 0.645, 5.363], [5.515, 8.565, 9.729], [6.288, 2.846, 1.677], [1.337, 1.047, 6.452]], "Zr": [[0.801, 10.158, 5.147], [0.852, 6.832, 9.864], [9.248, 4.499, 3.28], [4.204, 7.53, 4.434], [2.891, 1.246, 7.749], [7.581, 9.062, 5.312], [9.613, 10.578, 10.389], [2.55, 4.696, 3.082], [9.393, 8.742, 7.883], [5.959, 4.172, 8.595], [3.351, 1.562, 0.287], [6.207, 4.938, 5.137], [8.807, 2.053, 8.123], [6.155, 7.432, 7.917], [9.115, 5.689, 6.755], [5.846, 4.97, 1.35], [4.185, 7.645, 0.663], [0.866, 2.957, 5.408], [7.86, 2.7, 0.399], [6.427, 10.58, 9.134], [0.639, 3.471, 10.555], [1.972, 9.402, 2.041]]}}, "structure_relaxed_by_dft": {"cubic_cell_side_angstrom": 10.574, "positions_angstrom": {"Al": [[1.347, 6.822, 5.285], [4.617, 10.284, 3.159], [7.674, 10.087, 2.135], [9.728, 7.797, 3.569], [4.088, 2.949, 5.557], [8.822, 1.453, 4.914], [6.487, 2.132, 3.258], [10.334, 1.594, 2.367], [5.631, 0.17, 6.049], [3.218, 4.603, 10.552], [7.07, 8.069, 0.027], [8.57, 5.585, 9.713], [2.911, 7.938, 7.236], [1.892, 4.774, 7.547], [2.443, 1.539, 3.041], [2.119, 9.313, 9.408], [7.249, 7.005, 2.906]], "N": [[6.266, 7.101, 1.341], [1.849, 4.93, 9.367], [4.012, 8.647, 2.494], [2.285, 3.468, 1.225], [0.574, 4.432, 3.853], [6.965, 2.181, 9.084], [1.306, 0.904, 1.589], [3.867, 5.696, 1.287], [0.294, 9.091, 9.575], [9.741, 2.074, 9.906], [2.757, 2.911, 4.226], [8.652, 0.011, 8.57], [7.311, 4.564, 10.522], [10.57, 1.337, 4.147], [9.528, 9.647, 5.912], [7.562, 9.809, 0.322], [8.034, 7.302, 9.255], [6.314, 9.594, 7.309], [8.104, 8.726, 3.308]], "O": [[4.37, 5.414, 4.282], [8.163, 2.541, 3.649], [2.712, 7.644, 9.047], [1.93, 1.963, 9.403], [5.11, 3.896, 6.719], [5.21, 5.963, 9.162], [6.317, 7.126, 4.511], [4.519, 7.574, 6.561], [8.939, 0.72, 1.768], [6.932, 5.115, 3.052], [10.46, 6.906, 7.969], [10.119, 5.413, 0.002], [2.04, 8.458, 5.694], [0.414, 8.952, 3.276], [9.771, 3.216, 1.645], [2.31, 6.686, 3.82], [8.33, 4.796, 5.123], [10.196, 6.91, 5.067], [4.371, 1.322, 6.296], [0.339, 4.51, 6.711], [2.614, 10.5, 3.839], [2.291, 6.244, 6.688], [6.828, 5.556, 7.096], [2.627, 3.277, 6.853], [1.812, 7.622, 0.933], [4.009, 1.151, 2.195], [5.144, 9.628, 4.757], [4.504, 3.503, 10.059], [6.307, 0.392, 2.832], [4.456, 0.908, 9.232], [9.398, 2.431, 6.233], [9.046, 6.453, 2.626], [8.768, 4.412, 8.33], [3.009, 9.905, 0.208], [8.042, 7.585, 6.643], [5.569, 2.987, 4.457], [2.725, 9.779, 7.824], [7.258, 0.657, 5.364], [5.522, 8.551, 9.704], [6.262, 2.847, 1.667], [1.326, 1.044, 6.457]], "Zr": [[0.801, 10.161, 5.137], [0.855, 6.826, 9.857], [9.223, 4.502, 3.262], [4.192, 7.527, 4.431], [2.888, 1.252, 7.741], [7.587, 9.055, 5.318], [9.61, 10.558, 10.378], [2.545, 4.696, 3.082], [9.388, 8.721, 7.877], [5.937, 4.138, 8.599], [3.332, 1.563, 0.295], [6.2, 4.935, 5.144], [8.801, 2.038, 8.112], [6.143, 7.405, 7.916], [9.111, 5.666, 6.746], [5.839, 4.972, 1.343], [4.19, 7.638, 0.641], [0.868, 2.959, 5.405], [7.854, 2.689, 0.411], [6.407, 10.559, 9.126], [0.632, 3.475, 10.528], [1.978, 9.383, 2.046]]}}, "run_times": ["melt and quench on the learned potential PET-MAD-S 1.6 (with VASP's single points, to correct its pressure), 6 runs (99 to 101 atoms): 2,784 to 6,536 s each on 4 vCPUs (AMD EPYC, Intel Xeon).", "r²SCAN+rVV10 relaxation in VASP, 6 runs (99 to 101 atoms): 283 to 1,797 s each on 16 vCPUs (AMD EPYC, Intel Xeon).", "r²SCAN response to a field in VASP, 4 runs (99 to 101 atoms): 1,095 to 2,064 s each on 16 vCPUs (AMD EPYC, Intel Xeon).", "r²SCAN+rVV10 force constants in VASP, 4 runs (99 to 101 atoms): 566 to 785 s each on 16 vCPUs (AMD EPYC, Intel Xeon).", "r²SCAN+rVV10 elastic constants in VASP, 6 runs (99 to 101 atoms): 726 to 5,971 s each on 16 vCPUs (AMD EPYC, Intel Xeon).", "HSE06 levels in VASP, 4 runs (99 to 101 atoms): 184 to 281 s each on 16 vCPUs (AMD EPYC).", "r²SCAN optical spectrum in VASP, 4 runs (99 to 101 atoms): 606 to 861 s each on 16 vCPUs (AMD EPYC)."]}